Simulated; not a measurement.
{"formula": "CaRhGa4", "space_group": "Pmma", "property": "electric field gradients and quadrupole couplings", "method": {"name": "r²SCAN", "program": "dft", "known_error": "In our tests on 74 crystals, 83 quadrupole couplings of various elements lay typically 10% from the measured ones, and within 25% four times in five, though small ones can be far off."}, "notes": ["The gradients are for atoms at rest. Vzz is the tensor's principal value of largest size. A coupling is the size of eQVzz/h, for the isotope's tabulated quadrupole moment Q (Stone, IAEA, INDC(NDS)-0833, 2021). A site's number counts its element's sites in the structure's order."], "caution": "Some of these results are doubtful; see the notes after them.", "values": {"sites": {"Ca": {"Vzz_1e21_V_per_m2": -1.99, "asymmetry": 0.91, "isotope": "43Ca", "quadrupole_coupling_size_MHz": 1.97, "highest_NQR_line_MHz": 0.384}, "Rh": {"Vzz_1e21_V_per_m2": 0.79, "asymmetry": 0.08}, "Ga1": {"Vzz_1e21_V_per_m2": -16.2, "asymmetry": 0.14, "Vzz_axis": "towards a neighbouring Rh", "isotope": "69Ga", "quadrupole_coupling_size_MHz": 67.0, "highest_NQR_line_MHz": 33.6}, "Ga2": {"Vzz_1e21_V_per_m2": 3.72, "asymmetry": 0.48, "Vzz_axis": "along a", "isotope": "69Ga", "quadrupole_coupling_size_MHz": 15.4, "highest_NQR_line_MHz": 7.97}, "Ga3": {"Vzz_1e21_V_per_m2": 5.45, "asymmetry": 0.51, "Vzz_axis": "at 88° to its shortest bond (to Rh)", "isotope": "69Ga", "quadrupole_coupling_size_MHz": 22.5, "highest_NQR_line_MHz": 11.7}}}, "structure": {"cell": {"a": 7.861, "b": 3.99, "c": 6.909}, "sites": [["Ca", "2e", 0.25, 0, 0.3833], ["Rh", "2e", 0.25, 0, 0.8093], ["Ga", "2a", 0, 0, 0], ["Ga", "2f", 0.25, 0.5, 0.0584], ["Ga", "4j", 0.0612, 0.5, 0.6888]], "relaxed_in": "r²SCAN", "starting_structure": "a calculated one from the Alexandria database"}, "ground_state": {"method": "r²SCAN", "program": "dft", "energy_above_hull_meV_per_atom": 38, "magnetic_order": "none"}, "notes_on_the_results": {"notes": ["By Löwdin's projections, Ga1's p orbital along the axis of Vzz holds 0.81 electrons, and the two across it 0.61 each on average; Ga2's p orbital along the axis of Vzz holds 0.66 electrons, and the two across it 0.74 each on average; Ga3's p orbital along the axis of Vzz holds 0.66 electrons, and the two across it 0.76 each on average. These counts move charge from anions to cations, so they compare only between sites with like neighbours, and to about 0.03 electron. In our tests such counts followed large changes of a gradient, but not always those of about 10%.", "At Ca and Rh, a coarser mesh of k-points may change the gradient by up to a quarter, or by 0.04 × 10²¹ V/m² where it is small.", "Where the asymmetry is near 1, Vzz's sign and axis say little."]}, "run_times": {"this_property": ["r²SCAN single point with electric field gradients (12 atoms, 896 k-points): 19 s on 16 vCPUs (AMD EPYC).", "r²SCAN single point with electric field gradients (12 atoms, 400 k-points): 37 s on 4 vCPUs (AMD EPYC).", "r²SCAN single point (12 atoms, 400 k-points): 48 s on 4 vCPUs (AMD EPYC).", "Together these used 11 vCPU-minutes."]}}